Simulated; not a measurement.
{"formula": "Ti3Mo2In", "space_group": "P4/mmm", "property": "orbital make-up of the electronic states", "method": {"name": "r²SCAN, with Löwdin's projections of the states", "program": "our DFT code", "known_error": "In our tests on 61 crystals, our DFT code and VASP agreed within 0.05 eV on a centre and 1 point on a share nine times in ten, but another choice of orbitals often changes a share by 10 to 60% of itself, and typically moves a centre by 0.1 eV, or by 0.3 for an early metal's d and 0.7 for a metal's p."}, "notes": ["Our DFT code projects the states on free atoms' orbitals, made orthogonal by Löwdin's method, and our own script averages over energy, so counts and shares are approximate.", "A shell's centre is the mean energy of the middle 80% of its filled states, over all its element's atoms, and its marks are the means around their 10% and 90% points. Its count includes its share of the bonds, so a formally empty shell has one too.", "Energies are from the Fermi level, and states are counted down to −17 eV. A shell may have gaps between its marks, so its centre is a mean and needn't be a level. Weight in a distant band can pull a mark far out, and the centre too.", "Densities of states are of both spins, and are converged to about 5%, except beside narrow peaks and in dips. Those at the Fermi level are averaged over about 0.1 eV, so beside a steep edge they take in its tail.", "The rest of the states lies in shells that aren't named, such as most elements' outer s, or in no orbital, as between the atoms. Most metals' empty p shells aren't projected on, so their neighbours' counts and shares take in part of that weight.", "These states are calculated without spin–orbit coupling, which would split In 5p."], "values": {"filled_shells": {"Ti 3d": {"electrons_per_atom": 2.8, "centre_eV": -1.45, "lower_mark_eV": -3.2, "upper_mark_eV": -0.3}, "Mo 4d": {"electrons_per_atom": 5.5, "centre_eV": -1.67, "lower_mark_eV": -3.1, "upper_mark_eV": -0.4}, "In 5s": {"electrons_per_atom": 1.1, "centre_eV": -5.99, "lower_mark_eV": -8.3, "upper_mark_eV": -2.5}, "In 5p": {"electrons_per_atom": 2.5, "centre_eV": -2.61, "lower_mark_eV": -6.2, "upper_mark_eV": -0.4}}, "states_at_the_fermi_level_per_eV_per_atom": 0.82, "mean_states_per_eV_per_atom_in_ranges_from_the_fermi_level": {"−1.5 to 0 eV": 1.3, "−0.3 to 0 eV": 1.02, "0 to 0.3 eV": 0.72, "0 to 1.5 eV": 0.7}, "shares_at_the_fermi_level_percent": {"Ti 3d": 46, "Mo 4d": 34, "In 5p": 7, "the rest": 13}, "states_at_the_fermi_level_per_eV_per_atom_of_its_element": {"Ti 3d": 0.76, "Mo 4d": 0.82, "In 5s": 0.02, "In 5p": 0.34}}, "structure": {"cell": {"a": 3.255, "c": 9.588}, "sites": [["Ti", "1a", 0, 0, 0], ["Ti", "2g", 0, 0, 0.3042], ["Mo", "2h", 0.5, 0.5, 0.1653], ["In", "1d", 0.5, 0.5, 0.5]], "relaxed_in": "r²SCAN", "starting_structure": "a calculated one from the Alexandria database"}, "ground_state": {"method": "r²SCAN", "program": "our DFT code", "energy_above_hull_meV_per_atom": 39, "magnetic_order": "none"}, "notes_on_the_results": {"notes": ["Within 1.5 eV of the Fermi level the density of states, per eV and atom and averaged over about 0.1 eV, is highest (1.70) at −1.25 eV. It stays above half of that from −2.98 to −0.03 eV, which reaches beyond those 1.5 eV. Within 1.5 eV of the Fermi level it is lowest (0.28) at +0.80 eV."]}, "run_times": {"this_property": ["Our DFT code, r²SCAN single point with density of states (6 atoms, 484 k-points, 2,800-point k-mesh for the density of states): 34 s on 4 vCPUs (AMD EPYC)."]}}